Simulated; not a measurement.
{"material": "amorphous Sc₀.₉Si₀.₁O₁.₅₅ on 4H-SiC", "family": "amorphous insulators on GaN and silicon carbide", "design": {"channel": "4H-SiC", "host": "Sc", "guest": "Si", "share": 0.1, "nitrogen": 0}, "what": "one periodic stack of amorphous Sc₀.₉Si₀.₁O₁.₅₅ and 4H-SiC(0001), with two interfaces", "formula": "Sc36C120H24O74Si124", "method": "Quenched from the melt with the learned potential PET-MAD, and partly relaxed in r²SCAN with the channel's inner planes held. The barriers use this stack's line-up, HSE06 edges for the channel, and dielectric-dependent PBE0 edges for the vibrating glass. The channel is two mirrored halves, whose backs are capped with hydrogen and face each other across a gap.", "check_against_measurements": {"summary": "Barriers for holes were compared with 18 photoemission values from three groups, mostly of simple oxides on GaN. A change of insulator within one group's values was 0.63 eV off, against 1.03 eV for predicting no change, but among the metal oxides alone it was hardly better than predicting no change. Barriers for electrons failed the same check (1.6 eV off, no better than no change), and oxynitrides, the interface's own dipole and the other properties are unchecked.", "properties": {"barrier for holes": {"bar": "missed, with an error in a change of 0.63 eV, where 0.5 was allowed and predicting no change gives 1.03", "least_change_taken_as_resolved": "0.65 eV"}}, "failed": {"barrier for electrons": "an error in a change of 1.63 eV, against a bar of 0.50 and 1.60 for predicting no change"}}, "known_limit": "Against 12 measured cases on GaN and SiC, ten of this method's conduction edges were within about 0.8 eV, as often high as low. MgO's was about 3 eV too low, and that of an oxide of Al and Ti 1.5 eV too high. So a change in the barrier for electrons between insulators was no better than predicting none.", "caveats": ["By our own rule, a cell is partly crystallised if its cations' strongest Bragg peak is over half a perfect crystal's. Glassy ones have 0.15 to 0.4 of it, and some lie between.", "The hybrid's gaps of these glasses can miss those of real films by about 2 eV either way. Silica's is 9.9 eV against a measured 8.9 (Afanas'ev and Stesmans, 2000), and MgO's barriers on GaN are 2.3 eV for holes and 0.1 for electrons, against a measured 1.2 and 2.8 (Supardan and colleagues, 2019)."], "quench_ps": 13.8, "partly_crystallised": false, "strongest_bragg_peak_of_the_cations": 0.367, "barriers_ev": {"electrons": 0.51, "holes": 2.518}, "r2scan_gap_at_one_k_point_ev": 2.54, "largest_force_left_ev_angstrom": 0.096, "structure_from_learned_potential": {"lattice_angstrom": [[9.228, 5.328, 0.0], [-9.228, 5.328, 0.0], [0.0, 0.0, 45.945]], "sites_fractional": [["Si", 0.0049, 0.5026, 0.5971], ["Si", 0.1694, 0.8363, 0.5973], ["Si", 0.9995, 0.9996, 0.5962], ["Si", 0.1698, 0.3331, 0.5975], ["Si", 0.3328, 0.6646, 0.5969], ["Si", 0.337, 0.1669, 0.5968], ["Si", 0.5042, 0.5024, 0.5957], ["Si", 0.6646, 0.8314, 0.5967], ["Si", 0.5027, 0.9983, 0.5952], ["Si", 0.665, 0.3308, 0.5962], ["Si", 0.8373, 0.671, 0.5974], ["Si", 0.8358, 0.1671, 0.5961], ["C", 0.1685, 0.6685, 0.5833], ["C", 0.336, 0.0009, 0.5829], ["C", 0.1687, 0.1667, 0.5836], ["C", 0.3346, 0.4993, 0.5832], ["C", 0.4989, 0.8303, 0.5824], ["C", 0.5012, 0.3341, 0.5825], ["C", 0.6702, 0.6681, 0.5827], ["C", 0.8325, 0.9992, 0.583], ["C", 0.6691, 0.1667, 0.5823], ["C", 0.8351, 0.5007, 0.5843], ["C", 0.0023, 0.8347, 0.5827], ["C", 0.0039, 0.3348, 0.5832], ["Si", 0.1669, 0.6671, 0.542], ["Si", 0.3334, 0.0001, 0.5418], ["Si", 0.167, 0.1668, 0.542], ["Si", 0.3332, 0.4998, 0.5419], ["Si", 0.4995, 0.8324, 0.5416], ["Si", 0.5001, 0.3333, 0.5416], ["Si", 0.6675, 0.6671, 0.5417], ["Si", 0.8329, 0.9996, 0.5418], ["Si", 0.6672, 0.1667, 0.5415], ["Si", 0.8337, 0.5003, 0.5423], ["Si", 0.0002, 0.8334, 0.5418], ["Si", 0.0009, 0.3338, 0.5419], ["C", 0.1667, 0.5, 0.5281], ["C", 0.3333, 0.8333, 0.5281], ["C", 0.1667, 1.0, 0.5281], ["C", 0.3333, 0.3333, 0.5281], ["C", 0.5, 0.6667, 0.5281], ["C", 0.5, 0.1667, 0.5281], ["C", 0.6667, 0.5, 0.5281], ["C", 0.8333, 0.8333, 0.5281], ["C", 0.6667, 1.0, 0.5281], ["C", 0.8333, 0.3333, 0.5281], ["C", 0.0, 0.6667, 0.5281], ["C", 0.0, 0.1667, 0.5281], ["Si", 0.1667, 0.5, 0.4869], ["Si", 0.3333, 0.8333, 0.4869], ["Si", 0.1667, 1.0, 0.4869], ["Si", 0.3333, 0.3333, 0.4869], ["Si", 0.5, 0.6667, 0.4869], ["Si", 0.5, 0.1667, 0.4869], ["Si", 0.6667, 0.5, 0.4869], ["Si", 0.8333, 0.8333, 0.4869], ["Si", 0.6667, 1.0, 0.4869], ["Si", 0.8333, 0.3333, 0.4869], ["Si", 0.0, 0.6667, 0.4869], ["Si", 0.0, 0.1667, 0.4869], ["C", 0.1667, 0.6667, 0.4731], ["C", 0.3333, 0.0, 0.4731], ["C", 0.1667, 0.1667, 0.4731], ["C", 0.3333, 0.5, 0.4731], ["C", 0.5, 0.8333, 0.4731], ["C", 0.5, 0.3333, 0.4731], ["C", 0.6667, 0.6667, 0.4731], ["C", 0.8333, 0.0, 0.4731], ["C", 0.6667, 0.1667, 0.4731], ["C", 0.8333, 0.5, 0.4731], ["C", 0.0, 0.8333, 0.4731], ["C", 0.0, 0.3333, 0.4731], ["Si", 0.1667, 0.6667, 0.432], ["Si", 0.3333, 0.0, 0.432], ["Si", 0.1667, 0.1667, 0.432], ["Si", 0.3333, 0.5, 0.432], ["Si", 0.5, 0.8333, 0.432], ["Si", 0.5, 0.3333, 0.432], ["Si", 0.6667, 0.6667, 0.432], ["Si", 0.8333, 0.0, 0.432], ["Si", 0.6667, 0.1667, 0.432], ["Si", 0.8333, 0.5, 0.432], ["Si", 0.0, 0.8333, 0.432], ["Si", 0.0, 0.3333, 0.432], ["C", 1.0, 0.5, 0.4185], ["C", 0.1667, 0.8333, 0.4185], ["C", 0.0, 0.0, 0.4185], ["C", 0.1667, 0.3333, 0.4185], ["C", 0.3333, 0.6667, 0.4185], ["C", 0.3333, 0.1667, 0.4185], ["C", 0.5, 0.5, 0.4185], ["C", 0.6667, 0.8333, 0.4185], ["C", 0.5, 1.0, 0.4185], ["C", 0.6667, 0.3333, 0.4185], ["C", 0.8333, 0.6667, 0.4185], ["C", 0.8333, 0.1667, 0.4185], ["Si", 1.0, 0.5, 0.3773], ["Si", 0.1667, 0.8333, 0.3773], ["Si", 0.0, 0.0, 0.3773], ["Si", 0.1667, 0.3333, 0.3773], ["Si", 0.3333, 0.6667, 0.3773], ["Si", 0.3333, 0.1667, 0.3773], ["Si", 0.5, 0.5, 0.3773], ["Si", 0.6667, 0.8333, 0.3773], ["Si", 0.5, 1.0, 0.3773], ["Si", 0.6667, 0.3333, 0.3773], ["Si", 0.8333, 0.6667, 0.3773], ["Si", 0.8333, 0.1667, 0.3773], ["C", 0.1667, 0.6667, 0.3635], ["C", 0.3333, 0.0, 0.3635], ["C", 0.1667, 0.1667, 0.3635], ["C", 0.3333, 0.5, 0.3635], ["C", 0.5, 0.8333, 0.3635], ["C", 0.5, 0.3333, 0.3635], ["C", 0.6667, 0.6667, 0.3635], ["C", 0.8333, 0.0, 0.3635], ["C", 0.6667, 0.1667, 0.3635], ["C", 0.8333, 0.5, 0.3635], ["C", 0.0, 0.8333, 0.3635], ["C", 0.0, 0.3333, 0.3635], ["H", 0.1667, 0.6667, 0.3402], ["H", 0.3333, 0.0, 0.3402], ["H", 0.1667, 0.1667, 0.3402], ["H", 0.3333, 0.5, 0.3402], ["H", 0.5, 0.8333, 0.3402], ["H", 0.5, 0.3333, 0.3402], ["H", 0.6667, 0.6667, 0.3402], ["H", 0.8333, 0.0, 0.3402], ["H", 0.6667, 0.1667, 0.3402], ["H", 0.8333, 0.5, 0.3402], ["H", 0.0, 0.8333, 0.3402], ["H", 0.0, 0.3333, 0.3402], ["Si", 0.0, 0.5041, 0.0009], ["Si", 0.1646, 0.8371, 0.0001], ["Si", 0.996, 0.9976, 0.001], ["Si", 0.1625, 0.3328, 0.9984], ["Si", 0.3294, 0.6684, 0.9991], ["Si", 0.3284, 0.1684, 0.0005], ["Si", 0.5017, 0.5032, 0.9976], ["Si", 0.6613, 0.8335, 0.9993], ["Si", 0.4979, 0.0033, 0.9998], ["Si", 0.6646, 0.3358, 0.0011], ["Si", 0.8347, 0.6693, 0.0], ["Si", 0.838, 0.169, 0.9987], ["C", 0.1657, 0.67, 0.0139], ["C", 0.3325, 0.0029, 0.0138], ["C", 0.163, 0.1681, 0.0139], ["C", 0.3318, 0.5003, 0.0115], ["C", 0.497, 0.8355, 0.0132], ["C", 0.4975, 0.3354, 0.0134], ["C", 0.666, 0.6691, 0.0132], ["C", 0.8291, 0.0003, 0.0131], ["C", 0.6687, 0.1681, 0.0126], ["C", 0.8319, 0.5014, 0.0141], ["C", 0.9989, 0.8336, 0.0147], ["C", 0.9994, 0.3353, 0.0135], ["Si", 0.1667, 0.6674, 0.0548], ["Si", 0.3332, 0.0003, 0.0548], ["Si", 0.1662, 0.1673, 0.0547], ["Si", 0.3331, 0.4998, 0.0537], ["Si", 0.4994, 0.8336, 0.0545], ["Si", 0.4994, 0.3342, 0.0546], ["Si", 0.6665, 0.6671, 0.0544], ["Si", 0.8322, 0.0, 0.0545], ["Si", 0.6674, 0.1666, 0.0545], ["Si", 0.8331, 0.5005, 0.055], ["Si", 0.9998, 0.8332, 0.0551], ["Si", 1.0, 0.3333, 0.0546], ["C", 0.1667, 0.5, 0.0684], ["C", 0.3333, 0.8333, 0.0684], ["C", 0.1667, 1.0, 0.0684], ["C", 0.3333, 0.3333, 0.0684], ["C", 0.5, 0.6667, 0.0684], ["C", 0.5, 0.1667, 0.0684], ["C", 0.6667, 0.5, 0.0684], ["C", 0.8333, 0.8333, 0.0684], ["C", 0.6667, 1.0, 0.0684], ["C", 0.8333, 0.3333, 0.0684], ["C", 0.0, 0.6667, 0.0684], ["C", 0.0, 0.1667, 0.0684], ["Si", 0.1667, 0.5, 0.1096], ["Si", 0.3333, 0.8333, 0.1096], ["Si", 0.1667, 1.0, 0.1096], ["Si", 0.3333, 0.3333, 0.1096], ["Si", 0.5, 0.6667, 0.1096], ["Si", 0.5, 0.1667, 0.1096], ["Si", 0.6667, 0.5, 0.1096], ["Si", 0.8333, 0.8333, 0.1096], ["Si", 0.6667, 1.0, 0.1096], ["Si", 0.8333, 0.3333, 0.1096], ["Si", 0.0, 0.6667, 0.1096], ["Si", 0.0, 0.1667, 0.1096], ["C", 0.1667, 0.6667, 0.1233], ["C", 0.3333, 0.0, 0.1233], ["C", 0.1667, 0.1667, 0.1233], ["C", 0.3333, 0.5, 0.1233], ["C", 0.5, 0.8333, 0.1233], ["C", 0.5, 0.3333, 0.1233], ["C", 0.6667, 0.6667, 0.1233], ["C", 0.8333, 0.0, 0.1233], ["C", 0.6667, 0.1667, 0.1233], ["C", 0.8333, 0.5, 0.1233], ["C", 0.0, 0.8333, 0.1233], ["C", 0.0, 0.3333, 0.1233], ["Si", 0.1667, 0.6667, 0.1644], ["Si", 0.3333, 0.0, 0.1644], ["Si", 0.1667, 0.1667, 0.1644], ["Si", 0.3333, 0.5, 0.1644], ["Si", 0.5, 0.8333, 0.1644], ["Si", 0.5, 0.3333, 0.1644], ["Si", 0.6667, 0.6667, 0.1644], ["Si", 0.8333, 0.0, 0.1644], ["Si", 0.6667, 0.1667, 0.1644], ["Si", 0.8333, 0.5, 0.1644], ["Si", 0.0, 0.8333, 0.1644], ["Si", 0.0, 0.3333, 0.1644], ["C", 1.0, 0.5, 0.178], ["C", 0.1667, 0.8333, 0.178], ["C", 0.0, 0.0, 0.178], ["C", 0.1667, 0.3333, 0.178], ["C", 0.3333, 0.6667, 0.178], ["C", 0.3333, 0.1667, 0.178], ["C", 0.5, 0.5, 0.178], ["C", 0.6667, 0.8333, 0.178], ["C", 0.5, 1.0, 0.178], ["C", 0.6667, 0.3333, 0.178], ["C", 0.8333, 0.6667, 0.178], ["C", 0.8333, 0.1667, 0.178], ["Si", 1.0, 0.5, 0.2192], ["Si", 0.1667, 0.8333, 0.2192], ["Si", 0.0, 0.0, 0.2192], ["Si", 0.1667, 0.3333, 0.2192], ["Si", 0.3333, 0.6667, 0.2192], ["Si", 0.3333, 0.1667, 0.2192], ["Si", 0.5, 0.5, 0.2192], ["Si", 0.6667, 0.8333, 0.2192], ["Si", 0.5, 1.0, 0.2192], ["Si", 0.6667, 0.3333, 0.2192], ["Si", 0.8333, 0.6667, 0.2192], ["Si", 0.8333, 0.1667, 0.2192], ["C", 0.1667, 0.6667, 0.2329], ["C", 0.3333, 0.0, 0.2329], ["C", 0.1667, 0.1667, 0.2329], ["C", 0.3333, 0.5, 0.2329], ["C", 0.5, 0.8333, 0.2329], ["C", 0.5, 0.3333, 0.2329], ["C", 0.6667, 0.6667, 0.2329], ["C", 0.8333, 0.0, 0.2329], ["C", 0.6667, 0.1667, 0.2329], ["C", 0.8333, 0.5, 0.2329], ["C", 0.0, 0.8333, 0.2329], ["C", 0.0, 0.3333, 0.2329], ["H", 0.1667, 0.6667, 0.2562], ["H", 0.3333, 0.0, 0.2562], ["H", 0.1667, 0.1667, 0.2562], ["H", 0.3333, 0.5, 0.2562], ["H", 0.5, 0.8333, 0.2562], ["H", 0.5, 0.3333, 0.2562], ["H", 0.6667, 0.6667, 0.2562], ["H", 0.8333, 0.0, 0.2562], ["H", 0.6667, 0.1667, 0.2562], ["H", 0.8333, 0.5, 0.2562], ["H", 0.0, 0.8333, 0.2562], ["H", 0.0, 0.3333, 0.2562], ["O", 0.9988, 0.5096, 0.9654], ["Sc", 0.016, 0.5453, 0.8207], ["Sc", 0.24, 0.1582, 0.7162], ["O", 0.1424, 0.3209, 0.9626], ["Sc", 0.7692, 0.2292, 0.7796], ["O", 0.3253, 0.6556, 0.6329], ["Sc", 0.1343, 0.0118, 0.9368], ["O", 0.4302, 0.9506, 0.6849], ["O", 0.995, 0.0011, 0.632], ["O", 0.9699, 0.3161, 0.9148], ["O", 0.6561, 0.2422, 0.9099], ["O", 0.2388, 0.3879, 0.7844], ["O", 0.9041, 0.1492, 0.8074], ["Sc", 0.4937, 0.1299, 0.66], ["Sc", 0.2596, 0.8125, 0.7932], ["O", 0.9116, 0.5268, 0.9125], ["O", 0.6565, 0.3134, 0.6319], ["O", 0.7211, 0.7546, 0.8988], ["Sc", 0.8583, 0.599, 0.7699], ["O", 0.6568, 0.8077, 0.8001], ["O", 0.0538, 0.8269, 0.9084], ["Sc", 0.4299, 0.5816, 0.7071], ["O", 0.2796, 0.0076, 0.7303], ["Sc", 0.4864, 0.1776, 0.9399], ["O", 0.0668, 0.1076, 0.7422], ["O", 0.5725, 0.7505, 0.6855], ["O", 0.4156, 0.2209, 0.688], ["O", 0.8622, 0.1842, 0.9617], ["O", 0.9273, 0.2795, 0.7509], ["Sc", 0.1704, 0.4955, 0.664], ["O", 0.5607, 0.4981, 0.6888], ["O", 0.8429, 0.4279, 0.794], ["Sc", 0.2493, 0.905, 0.8859], ["O", 0.0494, 0.7034, 0.79], ["O", 0.5999, 0.0278, 0.7931], ["O", 0.2921, 0.6571, 0.6924], ["O", 0.1665, 0.8445, 0.6326], ["Sc", 0.268, 0.0845, 0.835], ["O", 0.6742, 0.5781, 0.7853], ["Sc", 0.8924, 0.952, 0.7198], ["O", 0.9379, 0.581, 0.8561], ["O", 0.4363, 0.3026, 0.7466], ["Sc", 0.0475, 0.2201, 0.7729], ["O", 0.2663, 0.3867, 0.689], ["O", 0.7409, 0.9844, 0.7414], ["O", 0.0537, 0.1312, 0.9186], ["O", 0.3249, 0.6803, 0.9639], ["O", 0.4757, 0.5405, 0.8184], ["O", 0.8144, 0.5286, 0.7242], ["Sc", 0.8287, 0.361, 0.9397], ["O", 0.9804, 0.3347, 0.6816], ["Sc", 0.8355, 0.3362, 0.6538], ["Sc", 0.9067, 0.4012, 0.8789], ["Sc", 0.7996, 0.1852, 0.7151], ["O", 0.8362, 0.0536, 0.6897], ["Sc", 0.9154, 0.7564, 0.8695], ["O", 0.2413, 0.6426, 0.8156], ["O", 0.4961, 0.0107, 0.9632], ["O", 0.3525, 0.1755, 0.6325], ["O", 0.5078, 0.993, 0.6307], ["O", 0.838, 0.6703, 0.9644], ["O", 0.4127, 0.0509, 0.8581], ["O", 0.1582, 0.8443, 0.9645], ["Sc", 0.474, 0.8209, 0.6591], ["O", 0.3255, 0.0699, 0.9127], ["O", 0.7607, 0.6977, 0.839], ["O", 0.5217, 0.5158, 0.9622], ["Sc", 0.3814, 0.3479, 0.6594], ["Sc", 0.6699, 0.6711, 0.6595], ["O", 0.9906, 0.9929, 0.9663], ["Sc", 0.4651, 0.8379, 0.9387], ["Sc", 0.4322, 0.0916, 0.7598], ["Sc", 0.0289, 0.8606, 0.6583], ["O", 0.6595, 0.3293, 0.9655], ["O", 0.1935, 0.2337, 0.8377], ["Sc", 0.4486, 0.4647, 0.7725], ["O", 0.0116, 0.4995, 0.6333], ["O", 0.8468, 0.1765, 0.632], ["Sc", 0.6004, 0.3524, 0.7132], ["O", 0.9189, 0.7843, 0.742], ["O", 0.3213, 0.1635, 0.9649], ["Si", 0.0119, 0.2273, 0.9388], ["O", 0.2905, 0.7763, 0.9114], ["O", 0.6414, 0.2134, 0.7444], ["O", 0.7776, 0.1945, 0.857], ["O", 0.6404, 0.9533, 0.9085], ["Sc", 0.5978, 0.0886, 0.8795], ["O", 0.0836, 0.0424, 0.6858], ["O", 0.8436, 0.689, 0.6333], ["Sc", 0.9946, 0.1516, 0.6619], ["Sc", 0.5719, 0.8531, 0.7635], ["Si", 0.6486, 0.6602, 0.8135], ["Sc", 0.2621, 0.463, 0.8253], ["Sc", 0.6885, 0.6822, 0.9426], ["O", 0.6473, 0.8186, 0.6321], ["Sc", 0.7047, 0.9857, 0.8248], ["O", 0.062, 0.4049, 0.848], ["O", 0.3763, 0.8528, 0.7553], ["O", 0.4813, 0.6331, 0.749], ["Si", 0.9115, 0.6962, 0.7126], ["O", 0.3121, 0.0274, 0.7965], ["O", 0.8444, 0.7622, 0.6888], ["Sc", 0.9936, 0.1864, 0.8505], ["O", 0.6853, 0.2525, 0.6866], ["O", 0.6432, 0.8232, 0.9631], ["O", 0.8527, 0.9811, 0.8646], ["O", 0.5833, 0.8698, 0.8584], ["Sc", 0.2788, 0.8298, 0.7126], ["O", 0.1764, 0.3325, 0.6341], ["O", 0.066, 0.7414, 0.6971], ["Sc", 0.0924, 0.6826, 0.9348], ["O", 0.5122, 0.5074, 0.6315], ["O", 0.1128, 0.9045, 0.852], ["Si", 0.7013, 0.8834, 0.8837]]}, "structure_after_r2scan": {"lattice_angstrom": [[9.228, 5.328, 0.0], [-9.228, 5.328, 0.0], [0.0, 0.0, 45.945]], "sites_fractional": [["Si", 0.0042, 0.5011, 0.5971], ["Si", 0.1691, 0.8351, 0.5973], ["Si", 0.9991, 0.9984, 0.5961], ["Si", 0.1692, 0.3318, 0.5973], ["Si", 0.332, 0.6633, 0.5968], ["Si", 0.3366, 0.1656, 0.5967], ["Si", 0.5036, 0.5012, 0.5957], ["Si", 0.6642, 0.8303, 0.5968], ["Si", 0.5022, 0.9969, 0.5952], ["Si", 0.6644, 0.3293, 0.5963], ["Si", 0.8368, 0.6695, 0.5973], ["Si", 0.8354, 0.1657, 0.5961], ["C", 0.1678, 0.6673, 0.5834], ["C", 0.3357, 0.9998, 0.5829], ["C", 0.1682, 0.1655, 0.5836], ["C", 0.3342, 0.4983, 0.5833], ["C", 0.4985, 0.8292, 0.5825], ["C", 0.5009, 0.3331, 0.5826], ["C", 0.6696, 0.667, 0.5828], ["C", 0.8322, 0.9981, 0.5831], ["C", 0.6686, 0.1655, 0.5825], ["C", 0.8345, 0.4995, 0.5844], ["C", 0.0019, 0.8336, 0.5828], ["C", 0.0032, 0.3336, 0.5833], ["Si", 0.1668, 0.6669, 0.542], ["Si", 0.3334, 0.9999, 0.5418], ["Si", 0.167, 0.1666, 0.542], ["Si", 0.3331, 0.4995, 0.5419], ["Si", 0.4994, 0.8322, 0.5416], ["Si", 0.5001, 0.3332, 0.5416], ["Si", 0.6674, 0.6669, 0.5417], ["Si", 0.8327, 0.9994, 0.5418], ["Si", 0.6671, 0.1665, 0.5415], ["Si", 0.8335, 0.5, 0.5423], ["Si", 0.0002, 0.8333, 0.5418], ["Si", 0.0009, 0.3335, 0.5419], ["C", 0.1667, 0.5, 0.5281], ["C", 0.3333, 0.8333, 0.5281], ["C", 0.1667, 1.0, 0.5281], ["C", 0.3333, 0.3333, 0.5281], ["C", 0.5, 0.6667, 0.5281], ["C", 0.5, 0.1667, 0.5281], ["C", 0.6667, 0.5, 0.5281], ["C", 0.8333, 0.8333, 0.5281], ["C", 0.6667, 1.0, 0.5281], ["C", 0.8333, 0.3333, 0.5281], ["C", 0.0, 0.6667, 0.5281], ["C", 0.0, 0.1667, 0.5281], ["Si", 0.1667, 0.5, 0.4869], ["Si", 0.3333, 0.8333, 0.4869], ["Si", 0.1667, 1.0, 0.4869], ["Si", 0.3333, 0.3333, 0.4869], ["Si", 0.5, 0.6667, 0.4869], ["Si", 0.5, 0.1667, 0.4869], ["Si", 0.6667, 0.5, 0.4869], ["Si", 0.8333, 0.8333, 0.4869], ["Si", 0.6667, 1.0, 0.4869], ["Si", 0.8333, 0.3333, 0.4869], ["Si", 0.0, 0.6667, 0.4869], ["Si", 0.0, 0.1667, 0.4869], ["C", 0.1667, 0.6667, 0.4731], ["C", 0.3333, 0.0, 0.4731], ["C", 0.1667, 0.1667, 0.4731], ["C", 0.3333, 0.5, 0.4731], ["C", 0.5, 0.8333, 0.4731], ["C", 0.5, 0.3333, 0.4731], ["C", 0.6667, 0.6667, 0.4731], ["C", 0.8333, 0.0, 0.4731], ["C", 0.6667, 0.1667, 0.4731], ["C", 0.8333, 0.5, 0.4731], ["C", 0.0, 0.8333, 0.4731], ["C", 0.0, 0.3333, 0.4731], ["Si", 0.1667, 0.6667, 0.432], ["Si", 0.3333, 0.0, 0.432], ["Si", 0.1667, 0.1667, 0.432], ["Si", 0.3333, 0.5, 0.432], ["Si", 0.5, 0.8333, 0.432], ["Si", 0.5, 0.3333, 0.432], ["Si", 0.6667, 0.6667, 0.432], ["Si", 0.8333, 0.0, 0.432], ["Si", 0.6667, 0.1667, 0.432], ["Si", 0.8333, 0.5, 0.432], ["Si", 0.0, 0.8333, 0.432], ["Si", 0.0, 0.3333, 0.432], ["C", 1.0, 0.5, 0.4185], ["C", 0.1667, 0.8333, 0.4185], ["C", 0.0, 0.0, 0.4185], ["C", 0.1667, 0.3333, 0.4185], ["C", 0.3333, 0.6667, 0.4185], ["C", 0.3333, 0.1667, 0.4185], ["C", 0.5, 0.5, 0.4185], ["C", 0.6667, 0.8333, 0.4185], ["C", 0.5, 1.0, 0.4185], ["C", 0.6667, 0.3333, 0.4185], ["C", 0.8333, 0.6667, 0.4185], ["C", 0.8333, 0.1667, 0.4185], ["Si", 1.0, 0.5, 0.3773], ["Si", 0.1667, 0.8333, 0.3773], ["Si", 0.0, 0.0, 0.3773], ["Si", 0.1667, 0.3333, 0.3773], ["Si", 0.3333, 0.6667, 0.3773], ["Si", 0.3333, 0.1667, 0.3773], ["Si", 0.5, 0.5, 0.3773], ["Si", 0.6667, 0.8333, 0.3773], ["Si", 0.5, 1.0, 0.3773], ["Si", 0.6667, 0.3333, 0.3773], ["Si", 0.8333, 0.6667, 0.3773], ["Si", 0.8333, 0.1667, 0.3773], ["C", 0.1667, 0.6667, 0.3635], ["C", 0.3333, 0.0, 0.3635], ["C", 0.1667, 0.1667, 0.3635], ["C", 0.3333, 0.5, 0.3635], ["C", 0.5, 0.8333, 0.3635], ["C", 0.5, 0.3333, 0.3635], ["C", 0.6667, 0.6667, 0.3635], ["C", 0.8333, 0.0, 0.3635], ["C", 0.6667, 0.1667, 0.3635], ["C", 0.8333, 0.5, 0.3635], ["C", 0.0, 0.8333, 0.3635], ["C", 0.0, 0.3333, 0.3635], ["H", 0.1667, 0.6667, 0.3402], ["H", 0.3333, 0.0, 0.3402], ["H", 0.1667, 0.1667, 0.3402], ["H", 0.3333, 0.5, 0.3402], ["H", 0.5, 0.8333, 0.3402], ["H", 0.5, 0.3333, 0.3402], ["H", 0.6667, 0.6667, 0.3402], ["H", 0.8333, 0.0, 0.3402], ["H", 0.6667, 0.1667, 0.3402], ["H", 0.8333, 0.5, 0.3402], ["H", 0.0, 0.8333, 0.3402], ["H", 0.0, 0.3333, 0.3402], ["Si", 0.9998, 0.5023, 0.0011], ["Si", 0.1642, 0.8355, 0.0002], ["Si", 0.9963, 0.9965, 0.0009], ["Si", 0.1627, 0.3315, 0.9986], ["Si", 0.3286, 0.667, 0.9991], ["Si", 0.3283, 0.1667, 0.0006], ["Si", 0.5013, 0.5014, 0.9978], ["Si", 0.6616, 0.832, 0.9995], ["Si", 0.4979, 0.0019, 1.0], ["Si", 0.6646, 0.3342, 0.0011], ["Si", 0.8346, 0.6678, 0.0003], ["Si", 0.8382, 0.1676, 0.9989], ["C", 0.1653, 0.6687, 0.0139], ["C", 0.3325, 0.0014, 0.0137], ["C", 0.1633, 0.1671, 0.0138], ["C", 0.3318, 0.4995, 0.0114], ["C", 0.4969, 0.8341, 0.0131], ["C", 0.4975, 0.3339, 0.0132], ["C", 0.6658, 0.6676, 0.0132], ["C", 0.8294, 0.9989, 0.013], ["C", 0.6687, 0.1668, 0.0125], ["C", 0.8316, 0.4999, 0.014], ["C", 0.9989, 0.8327, 0.0146], ["C", 0.9997, 0.3343, 0.0135], ["Si", 0.1665, 0.6672, 0.0548], ["Si", 0.333, 0.9999, 0.0548], ["Si", 0.1662, 0.1671, 0.0547], ["Si", 0.333, 0.4995, 0.0538], ["Si", 0.4994, 0.8335, 0.0545], ["Si", 0.4993, 0.3339, 0.0545], ["Si", 0.6665, 0.6668, 0.0544], ["Si", 0.8322, 0.9997, 0.0545], ["Si", 0.6675, 0.1663, 0.0544], ["Si", 0.833, 0.5002, 0.0549], ["Si", 0.9998, 0.8329, 0.0551], ["Si", 0.9999, 0.3332, 0.0546], ["C", 0.1667, 0.5, 0.0684], ["C", 0.3333, 0.8333, 0.0684], ["C", 0.1667, 1.0, 0.0684], ["C", 0.3333, 0.3333, 0.0684], ["C", 0.5, 0.6667, 0.0684], ["C", 0.5, 0.1667, 0.0684], ["C", 0.6667, 0.5, 0.0684], ["C", 0.8333, 0.8333, 0.0684], ["C", 0.6667, 1.0, 0.0684], ["C", 0.8333, 0.3333, 0.0684], ["C", 0.0, 0.6667, 0.0684], ["C", 0.0, 0.1667, 0.0684], ["Si", 0.1667, 0.5, 0.1096], ["Si", 0.3333, 0.8333, 0.1096], ["Si", 0.1667, 1.0, 0.1096], ["Si", 0.3333, 0.3333, 0.1096], ["Si", 0.5, 0.6667, 0.1096], ["Si", 0.5, 0.1667, 0.1096], ["Si", 0.6667, 0.5, 0.1096], ["Si", 0.8333, 0.8333, 0.1096], ["Si", 0.6667, 1.0, 0.1096], ["Si", 0.8333, 0.3333, 0.1096], ["Si", 0.0, 0.6667, 0.1096], ["Si", 0.0, 0.1667, 0.1096], ["C", 0.1667, 0.6667, 0.1233], ["C", 0.3333, 0.0, 0.1233], ["C", 0.1667, 0.1667, 0.1233], ["C", 0.3333, 0.5, 0.1233], ["C", 0.5, 0.8333, 0.1233], ["C", 0.5, 0.3333, 0.1233], ["C", 0.6667, 0.6667, 0.1233], ["C", 0.8333, 0.0, 0.1233], ["C", 0.6667, 0.1667, 0.1233], ["C", 0.8333, 0.5, 0.1233], ["C", 0.0, 0.8333, 0.1233], ["C", 0.0, 0.3333, 0.1233], ["Si", 0.1667, 0.6667, 0.1644], ["Si", 0.3333, 0.0, 0.1644], ["Si", 0.1667, 0.1667, 0.1644], ["Si", 0.3333, 0.5, 0.1644], ["Si", 0.5, 0.8333, 0.1644], ["Si", 0.5, 0.3333, 0.1644], ["Si", 0.6667, 0.6667, 0.1644], ["Si", 0.8333, 0.0, 0.1644], ["Si", 0.6667, 0.1667, 0.1644], ["Si", 0.8333, 0.5, 0.1644], ["Si", 0.0, 0.8333, 0.1644], ["Si", 0.0, 0.3333, 0.1644], ["C", 1.0, 0.5, 0.178], ["C", 0.1667, 0.8333, 0.178], ["C", 0.0, 0.0, 0.178], ["C", 0.1667, 0.3333, 0.178], ["C", 0.3333, 0.6667, 0.178], ["C", 0.3333, 0.1667, 0.178], ["C", 0.5, 0.5, 0.178], ["C", 0.6667, 0.8333, 0.178], ["C", 0.5, 1.0, 0.178], ["C", 0.6667, 0.3333, 0.178], ["C", 0.8333, 0.6667, 0.178], ["C", 0.8333, 0.1667, 0.178], ["Si", 1.0, 0.5, 0.2192], ["Si", 0.1667, 0.8333, 0.2192], ["Si", 0.0, 0.0, 0.2192], ["Si", 0.1667, 0.3333, 0.2192], ["Si", 0.3333, 0.6667, 0.2192], ["Si", 0.3333, 0.1667, 0.2192], ["Si", 0.5, 0.5, 0.2192], ["Si", 0.6667, 0.8333, 0.2192], ["Si", 0.5, 1.0, 0.2192], ["Si", 0.6667, 0.3333, 0.2192], ["Si", 0.8333, 0.6667, 0.2192], ["Si", 0.8333, 0.1667, 0.2192], ["C", 0.1667, 0.6667, 0.2329], ["C", 0.3333, 0.0, 0.2329], ["C", 0.1667, 0.1667, 0.2329], ["C", 0.3333, 0.5, 0.2329], ["C", 0.5, 0.8333, 0.2329], ["C", 0.5, 0.3333, 0.2329], ["C", 0.6667, 0.6667, 0.2329], ["C", 0.8333, 0.0, 0.2329], ["C", 0.6667, 0.1667, 0.2329], ["C", 0.8333, 0.5, 0.2329], ["C", 0.0, 0.8333, 0.2329], ["C", 0.0, 0.3333, 0.2329], ["H", 0.1667, 0.6667, 0.2562], ["H", 0.3333, 0.0, 0.2562], ["H", 0.1667, 0.1667, 0.2562], ["H", 0.3333, 0.5, 0.2562], ["H", 0.5, 0.8333, 0.2562], ["H", 0.5, 0.3333, 0.2562], ["H", 0.6667, 0.6667, 0.2562], ["H", 0.8333, 0.0, 0.2562], ["H", 0.6667, 0.1667, 0.2562], ["H", 0.8333, 0.5, 0.2562], ["H", 0.0, 0.8333, 0.2562], ["H", 0.0, 0.3333, 0.2562], ["O", 0.999, 0.507, 0.9654], ["Sc", 0.0212, 0.5372, 0.8204], ["Sc", 0.2383, 0.1534, 0.7159], ["O", 0.1436, 0.3184, 0.9627], ["Sc", 0.7677, 0.2206, 0.7801], ["O", 0.3245, 0.6537, 0.6329], ["Sc", 0.1356, 0.0074, 0.9372], ["O", 0.4303, 0.9474, 0.685], ["O", 0.9942, 0.998, 0.632], ["O", 0.9737, 0.3135, 0.9151], ["O", 0.6578, 0.2376, 0.91], ["O", 0.2393, 0.381, 0.7854], ["O", 0.9091, 0.1421, 0.8082], ["Sc", 0.4924, 0.1263, 0.6597], ["Sc", 0.2632, 0.8083, 0.794], ["O", 0.9168, 0.5235, 0.9125], ["O", 0.6564, 0.3115, 0.6321], ["O", 0.7179, 0.7468, 0.8991], ["Sc", 0.8617, 0.592, 0.7699], ["O", 0.6609, 0.7978, 0.7998], ["O", 0.0574, 0.8215, 0.9081], ["Sc", 0.4292, 0.577, 0.7071], ["O", 0.2774, 0.002, 0.7298], ["Sc", 0.487, 0.1748, 0.9403], ["O", 0.0664, 0.1023, 0.7424], ["O", 0.5709, 0.7457, 0.6853], ["O", 0.4151, 0.2172, 0.688], ["O", 0.8629, 0.1814, 0.9617], ["O", 0.9261, 0.2716, 0.7514], ["Sc", 0.1695, 0.4926, 0.6636], ["O", 0.5604, 0.4936, 0.6887], ["O", 0.8457, 0.4209, 0.7941], ["Sc", 0.2536, 0.9021, 0.8864], ["O", 0.0536, 0.6962, 0.7898], ["O", 0.6052, 0.0179, 0.7938], ["O", 0.2921, 0.6529, 0.6925], ["O", 0.1664, 0.8428, 0.6326], ["Sc", 0.2743, 0.082, 0.8356], ["O", 0.6746, 0.5672, 0.7849], ["Sc", 0.8925, 0.9473, 0.7198], ["O", 0.9492, 0.5792, 0.8559], ["O", 0.4337, 0.2968, 0.7463], ["Sc", 0.0481, 0.2141, 0.7734], ["O", 0.2657, 0.3828, 0.6888], ["O", 0.7396, 0.9764, 0.7414], ["O", 0.0565, 0.1287, 0.9185], ["O", 0.3222, 0.6798, 0.9638], ["O", 0.4799, 0.5321, 0.8187], ["O", 0.8144, 0.5231, 0.7239], ["Sc", 0.831, 0.3573, 0.94], ["O", 0.9796, 0.3314, 0.6817], ["Sc", 0.8347, 0.3335, 0.6538], ["Sc", 0.9131, 0.3985, 0.8794], ["Sc", 0.8003, 0.1822, 0.7151], ["O", 0.8379, 0.0513, 0.69], ["Sc", 0.9238, 0.7497, 0.8693], ["O", 0.2459, 0.636, 0.8153], ["O", 0.4965, 0.0081, 0.9632], ["O", 0.3513, 0.1727, 0.6325], ["O", 0.5068, 0.9902, 0.6307], ["O", 0.8374, 0.6685, 0.9646], ["O", 0.4177, 0.0481, 0.8584], ["O", 0.1586, 0.8416, 0.9645], ["Sc", 0.4739, 0.8181, 0.6588], ["O", 0.3269, 0.0674, 0.9128], ["O", 0.7668, 0.6899, 0.8386], ["O", 0.5206, 0.5124, 0.9623], ["Sc", 0.3814, 0.3449, 0.6592], ["Sc", 0.6689, 0.668, 0.6592], ["O", 0.9912, 0.9916, 0.9662], ["Sc", 0.4699, 0.8357, 0.9395], ["Sc", 0.4288, 0.0857, 0.7593], ["Sc", 0.027, 0.8564, 0.6579], ["O", 0.6607, 0.3265, 0.9652], ["O", 0.1976, 0.2297, 0.8389], ["Sc", 0.448, 0.4583, 0.7727], ["O", 0.0095, 0.496, 0.6334], ["O", 0.8459, 0.1744, 0.6321], ["Sc", 0.5988, 0.3475, 0.7131], ["O", 0.9204, 0.7787, 0.7421], ["O", 0.3217, 0.1597, 0.9649], ["Si", 0.0134, 0.223, 0.9392], ["O", 0.2976, 0.7763, 0.9115], ["O", 0.6401, 0.2074, 0.745], ["O", 0.7867, 0.1936, 0.8579], ["O", 0.6441, 0.9508, 0.9084], ["Sc", 0.6041, 0.0868, 0.8796], ["O", 0.0818, 0.0381, 0.6858], ["O", 0.8432, 0.6868, 0.6333], ["Sc", 0.9935, 0.1479, 0.6613], ["Sc", 0.5719, 0.8462, 0.7638], ["Si", 0.6526, 0.6505, 0.8134], ["Sc", 0.2668, 0.4563, 0.8264], ["Sc", 0.6872, 0.6767, 0.943], ["O", 0.6471, 0.817, 0.6322], ["Sc", 0.7117, 0.9744, 0.8248], ["O", 0.0685, 0.4007, 0.8484], ["O", 0.377, 0.8503, 0.7555], ["O", 0.4785, 0.626, 0.7492], ["Si", 0.9114, 0.6912, 0.7125], ["O", 0.3178, 0.025, 0.7969], ["O", 0.8432, 0.7578, 0.689], ["Sc", 0.9969, 0.1816, 0.8517], ["O", 0.6839, 0.2467, 0.6868], ["O", 0.6424, 0.819, 0.9633], ["O", 0.8549, 0.9744, 0.8649], ["O", 0.5874, 0.8636, 0.8583], ["Sc", 0.2785, 0.8243, 0.7125], ["O", 0.1749, 0.3301, 0.6341], ["O", 0.0652, 0.7357, 0.6968], ["Sc", 0.1, 0.6792, 0.9354], ["O", 0.5113, 0.5054, 0.6316], ["O", 0.1191, 0.8992, 0.8516], ["Si", 0.7031, 0.8776, 0.884]]}, "definitions": "The barrier for holes is the channel's valence edge less the insulator's, and that for electrons is the insulator's conduction edge less the channel's. By our own rule, the glass's valence edge passes over one filled level for every 20 anions, which in oxides usually puts it 0.2 to 0.7 eV under the highest, and with nitrogen can put it further. Its conduction edge passes over up to as many empty levels that are spread over fewer than ten atoms.", "run_times": ["r²SCAN and HSE06 on the channel's crystal (8 atoms): 8 s on 16 vCPUs (Intel Xeon).", "melt, quench and vibrations of the glass with PET-MAD, 6 runs (107 atoms): 1,843 to 2,151 s each on 4 vCPUs (AMD EPYC).", "r²SCAN relaxation of the glass in the DFT code, 6 runs (107 atoms): 164 to 900 s each on 16 vCPUs (AMD EPYC, Intel Xeon).", "levels of the glass in the DFT code, once with HSE06 and twice with dielectric-dependent PBE0, 6 runs (107 atoms): 231 to 603 s each on 16 vCPUs (AMD EPYC, Intel Xeon).", "melt and quench of the insulator on the channel with PET-MAD, 10 runs (282 atoms): 779 to 1,860 s each on 16 vCPUs (AMD EPYC, Intel Xeon).", "r²SCAN relaxation of the stack in the DFT code, 10 runs (378 atoms): 153 to 546 s each on 16 vCPUs (AMD EPYC, Intel Xeon)."]}